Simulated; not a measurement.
{"formula": "Ca3IrSi3", "space_group": "Cmcm", "property": "optical response and colour of a metal", "method": {"name": "r²SCAN", "program": "dft", "known_error": "In our tests on 21 metals, its reflectance near 633 nm missed the measured one by 4 percentage points in the median, but by 19 to 28 in copper, TiN and AuAl₂, and in an earlier test by 38 in VN."}, "notes": ["The spectrum is that of independent particles, without local fields or spin–orbit coupling. The free electrons' damping isn't calculated, but taken as 0.1 eV. The transitions between bands are smeared by 0.1 eV, and their lifetimes, which would smooth peaks and dips, are left out.", "A reflectance is a flat surface's at normal incidence, and the colour is that of its mirror reflection in daylight. They and ε are means over polarisations. The film is free-standing and has that mean ε, and the sunlight is AM1.5G. The sphere is far smaller than the wavelength, and a value for a range is a mean over photon energy.", "The lowest plasmon is taken as the first energy at which ε₁ rises through zero with an ε₂ under 2, or under 5 if that zero is sharp. The strongest peak of energy loss can lie far higher. Over 8 eV ε₁ often grazes zero, so the plasmon can be many eV wide, and another zero could have counted. Its energy hasn't been tested against measurement."], "values": {"unscreened_plasma_energy_of_free_electrons_eV": 2.93, "least_unscreened_plasma_energy_over_polarisations_eV": 1.54, "polarisation_of_plasmon_and_onset": "along a", "lowest_plasmon_eV": 15.03, "interband_onset_eV": null, "reflectance_percent": {"450 nm": 43, "550 nm": 46, "633 nm": 44, "650 nm": 45}, "permittivity_at_633_nm": {"ε1": 4.4, "ε2": 15}, "interband_ε2": {"0.5 eV": 13, "0.75 eV": 16, "1 eV": 14, "1.25 eV": 14, "1.5 eV": 15, "2 eV": 15, "3 eV": 9.0, "5 eV": 8.2}, "colour_CIELAB": {"L*": 73, "a*": -3, "b*": 3, "C*": 4}, "sunlight_absorbed_by_an_opaque_piece_percent": 54, "daylight_through_a_10_nm_film_percent": 31, "width_of_hyperbolic_range_eV": 0.03, "absorption_of_a_small_sphere_in_water_um2_per_um3": {"400 to 700 nm": 17, "700 to 1350 nm": 5.8}, "mean_interband_ε2_from_800_to_2500_nm": 14}, "structure": {"cell": {"a": 4.17, "b": 10.66, "c": 13.111}, "sites": [["Ca", "4c", 0, 0.0161, 0.25], ["Ca", "8f", 0, 0.2723, 0.6027], ["Ir", "4a", 0, 0, 0], ["Si", "4c", 0, 0.3134, 0.25], ["Si", "8f", 0, 0.44, 0.0876]], "relaxed_in": "r²SCAN", "starting_structure": "a calculated one from the Alexandria database"}, "ground_state": {"method": "r²SCAN", "program": "dft", "energy_above_hull_meV_per_atom": 50, "magnetic_order": "none"}, "notes_on_the_results": {"notes": ["The free electrons' plasma energy is 2.93 eV (4.3 along a, 1.5 along b and 2.3 along c). The plasmon is given for light polarised along a, where the crystal conducts best. That polarisation's ε₁ first rises through zero at 1.10 eV, but with an ε₂ of 12 that is too damped to count as a plasmon. The lowest zero that is sharp, or has little loss, is the plasmon at 15.03 eV.", "Up to 8 eV, the mean ε₂ of the transitions between bands has a local peak of 18 at 1.7 eV. For light polarised along a, the ε₂ of the transitions between bands is already over 1 at 0.3 eV, the lowest energy that is looked at, so no onset is given. A clear window, in which it stays under 1 just above the plasmon, is looked for only where the plasmon lies under 5 eV.", "At 633 nm, by axis, ε is 3.2 + 13i along a, 7.6 + 11i along b and 2.4 + 22i along c. Depending on the polarisation, it reflects 42% along a, 37% along b and 53% along c, a contrast of 16 points.", "The absorption of a small sphere of it in water has no strong, clear peak between 0.5 and 5 eV, but rises to 57 μm² per μm³ by 5 eV. The sphere's plasmon needs ε₁ near −3.5 and a small ε₂.", "From 4.36 eV to 5.42 eV, ε₁ is negative for one polarisation and positive for another, and that is the widest of several such stretches. But to count as hyperbolic it has to be larger in size than ε₂ in both, and no such range is 0.05 eV wide. Within that stretch it comes nearest at 4.82 eV, where ε is 0.79 + 8.1i along a, 2.1 + 8.9i along b and −1.9 + 8.2i along c."]}, "run_times": {"this_property": ["r²SCAN single point with independent-particle optics (14 atoms, 192 k-points, 183 bands, k·p interpolation between the k-points): 3.3 min on 4 vCPUs (AMD EPYC)."]}}